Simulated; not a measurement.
{"formula": "C10H16Br6In2P2", "space_group": "Pm", "property": "band gap under pressure", "method": {"name": "r²SCAN+rVV10, from cells of slightly less and more volume with the shape and atoms relaxed, at 0 K", "program": "dft", "known_error": "In our tests of r²SCAN on nine mostly stiff crystals without moments, the gap's dE/d ln V was on average 1.0 eV from the measured one and its dE/dP 7 meV per GPa, though a soft crystal's error per GPa can be many times that."}, "notes": ["Its molecules, chains or layers are only weakly bound to one another, so the modulus, and any slope per GPa, is rough.", "The remaining notes are on the crystal's structure and ground state.", "In a crystal of molecules, the gap in r²SCAN+rVV10 was typically 35 to 45% narrower than by G₀W₀ in our tests."], "structure": {"cell": {"a": 6.992, "b": 10.488, "c": 7.943, "beta": 95.79}, "sites": [["In", "1a", 0.003, 0, 0.0015], ["In", "1b", 0.1297, 0.5, 0.2879], ["C", "2c", 0.3987, 0.0662, 0.4438], ["C", "2c", 0.5323, 0.1324, 0.5509], ["C", "2c", 0.6664, 0.0672, 0.6617], ["C", "2c", 0.6953, 0.2883, 0.8861], ["C", "2c", 0.9921, 0.2383, 0.6629], ["P", "2c", 0.8328, 0.1633, 0.7986], ["H", "2c", 0.077, 0.1658, 0.6059], ["H", "2c", 0.0884, 0.3028, 0.7383], ["H", "2c", 0.2961, 0.1184, 0.3588], ["H", "2c", 0.5313, 0.2358, 0.5475], ["H", "2c", 0.5865, 0.2467, 0.9585], ["H", "2c", 0.6257, 0.3482, 0.7853], ["H", "2c", 0.793, 0.346, 0.9705], ["H", "2c", 0.9078, 0.2917, 0.5631], ["Br", "1a", 0.3536, 0, 0.9618], ["Br", "1a", 0.8874, 0, 0.2865], ["Br", "1b", 0.3269, 0.5, 0.5724], ["Br", "1b", 0.7764, 0.5, 0.3245], ["Br", "2c", 0.2128, 0.3089, 0.1166]], "relaxed_in": "r²SCAN+rVV10", "starting_structure": "a measured one from the Crystallography Open Database"}, "values": {"gap_slope_with_pressure_meV_per_GPa": -134, "gap_slope_with_log_volume_eV": 1.24, "least_direct_gap_slope_with_log_volume_eV": 1.62, "hydrostatic_bulk_modulus_GPa": 9.2}, "ground_state": {"method": "r²SCAN+rVV10", "program": "dft", "energy_above_hull_meV_per_atom": 64, "band_gap_eV": 3.8, "magnetic_order": "none"}, "notes_on_the_results": {"notes": ["With 2% less and more volume (steps of 0.02 in ln V), and the shape and atoms relaxed, the pressure changes by +0.20 and −0.17 GPa, which is a bulk modulus of 9.2 GPa. Each 1% of volume changes a by 0.43%, b by 0.38% and c by 0.20%, and the angles too.", "The r²SCAN+rVV10 gap changes by −25 meV when squeezed and by +24 meV when stretched, so dE/d ln V is 1.24 eV and dE/dP is −134.5 meV per GPa.", "The least direct gap changes by −33 meV when squeezed and by +32 meV when stretched, so its dE/d ln V is 1.62 eV and its dE/dP is −176.2 meV per GPa."]}, "run_times": {"this_property": ["r²SCAN+rVV10 relaxation in a fixed cell, 9 runs (36 atoms, 72 k-points): from 24 s (3 steps) to 2.2 min (8 steps) on 16 vCPUs, summing to 11 min.", "r²SCAN+rVV10 single point with band energies, 3 runs (36 atoms, 20 k-points, bands at 40 k-points): 13 to 26 s each on 16 vCPUs, summing to 60 s.", "Together these used 3.3 vCPU-hours."]}}